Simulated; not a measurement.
{"material": "Pd2Si", "space_group": "P-62m (189)", "method": "Plane-wave PAW DFT in our DFT code, on a perfect, fully ordered crystal, which may really be disordered, or stable only at another pressure or temperature. The main method, r²SCAN, relaxed it at 0 K within its space group, and searched its primitive cell for a lower electronic or magnetic state. Its Fermi surface is in r²SCAN, PBEsol, LAK (the meta-GGA of Lebeda, Aschebrock and Kümmel), HSE06 and r²SCAN with spin–orbit coupling, all from that structure and any moments, with no further search. Spin–orbit coupling is left out unless it's named. The interpolated bands were cut into sheets at a row of energies, for a thermal mean at 295 K, and Chambers's formula was summed over the electrons' semiclassical orbits on them, without magnetic breakdown. Except in any section on phonons, the scattering isn't calculated. Every state is assumed to have either the same mean free path λ or the same relaxation time, whose size then cancels from the weak-field Hall coefficient. In r²SCAN with spin–orbit coupling the sheets are the program's coarser ones, since the run with the usual ones failed. The Hall tensors for assumed scattering in r²SCAN with spin–orbit coupling, at 295 K, and any bands' parts of them, come instead from further runs, in which our own code summed the weak-field limit of Chambers's formula over the sheets' triangles, with no orbits. Those sheets were cut at the usual accuracy, though in r²SCAN with spin–orbit coupling without the program's optional refinement.", "definitions": "The Hall tensor R is that of E = (R B) × J, and is negative for electrons. Its mean is a third of its trace. The Hall density is 1/|eR|, from that mean, and counts the carriers only for a single round pocket. ρλ is the resistivity times an equal path, and its mean is that of the mean conductivity. The Hall mobility is the size of the mean R over the mean resistivity, so in an anisotropic metal it mixes directions. It's left out where the anisotropy is extreme, or puts it above the mobility for every choice of axes. The ballistic conductance is per area of the named plane. x lies along a, y in the plane of a and b, and z at right angles to both.", "tests": "Our tests, as shares of a Hall tensor's largest component (or of 0.5e-10 m³/C, if that is more), for assumed scattering: in the main method, finer meshes and sheets moved about 4,000 metals' tensors at 0 K by a median 0.3%, about one in 100 by over 10%, and the worst by 56%. Our own sum over the triangles stands in for the orbits where the usual sheets failed, where ρλ differs over tenfold between directions, or where the tensors at 0 and 295 K lie very far apart. In PBEsol, VASP with BoltzTraP2 repeated 131 cells of up to 8 atoms within a median 2.5% for equal paths and 5% for equal times, though a tenth were over about 20% off, and the worst 73%. The finer settings moved the mean transverse magnetoresistance at 100 T nm by a median 0.3% of itself and up to 20%, where it's over 0.001%. HSE06's k-mesh is twice as coarse as the others', and neither it nor the phonons' meshes were tested.", "lab_check": "Our Hall coefficients missed their lab check, which was fixed beforehand for equal paths. In 15 nonmagnetic compounds at room temperature, two of them silicides and none an aluminide, the main method's differed from the measured ones by a median 59%, with one sign wrong, and 5 of 14 elements' signs were wrong too. For equal times the compounds' differed by 57%, with no sign wrong. With the phonons' own scattering they differed by 39%, with no sign wrong, in the 14 that gave a value. Most of the measurements are of films or were read off figures, and three doubtful ones were left out. Other studies of three of our worst misses, which we looked for only afterwards, differ from those used by up to tenfold and lie nearer to ours, so these figures may overstate our errors up to twofold.", "series": ["The Pd–Si system: Hall coefficients", "Crystals in P-62m with 3+3 Pd and 1+2 X in the primitive cell: Hall coefficients"], "doubts": ["Some of these results are doubtful; see the notes after them."], "with_the_phonons'_scattering": {"method": "The linearised Boltzmann equation was solved at 295 K, at each functional's own 0 K lattice and without spin–orbit coupling, with harmonic phonons and their couplings from density-functional perturbation theory. It leaves out thermal expansion, anharmonicity, defects and all other scattering. The mean free path is ρλ over the resistivity, averaged over three axes.", "doubts": ["Some of these results are doubtful; see the notes after them."], "by_method": {"r²SCAN": {"Hall_coefficient_1e-10_m3_C": {"field along a": 0.91, "field along c": -7.7, "mean": -1.96}, "resistivity_uohm_cm": {"along a": 24.6, "along c": 18.2, "mean": 22.0}, "mean_free_path_nm": 8.55, "Hall_mobility_cm2_V_s": 8.9, "cell_lengths_A": [6.472, 6.472, 3.501]}}, "the_resistivity's_lab_check": "This method missed its lab check. At room temperature the main method differed from the measured phonon-limited resistivities of 10 compounds by a factor of 1.6 on average (7 too low). Studies of one compound can differ by 70%. It differed from 16 less certain values, most of which include defects' resistance, by a factor of 1.9 on average (15 too low).", "notes_on_the_results": {"doubts": ["In r²SCAN the program warned that its phonons hadn't converged with their meshes."]}}, "Hall_coefficient_at_295_K_for_assumed_scattering_1e-10_m3_C": {"r²SCAN": {"equal_mean_free_paths": {"field along a": 5.77, "field along c": -4.72, "mean": 2.27}, "equal_relaxation_times": {"field along a": 2.38, "field along c": -6.81, "mean": -0.683}}, "PBEsol": {"equal_mean_free_paths": {"field along a": 5.85, "field along c": -4.89, "mean": 2.27}, "equal_relaxation_times": {"field along a": 2.23, "field along c": -7.28, "mean": -0.938}}, "LAK": {"equal_mean_free_paths": {"field along a": 5.69, "field along c": -4.85, "mean": 2.18}, "equal_relaxation_times": {"field along a": 2.46, "field along c": -6.5, "mean": -0.528}}, "HSE06": {"equal_mean_free_paths": {"field along a": 5.74, "field along c": -5.4, "mean": 2.02}, "equal_relaxation_times": {"field along a": 1.98, "field along c": -7.88, "mean": -1.31}}, "r²SCAN with spin–orbit coupling": {"equal_mean_free_paths": {"field along a": 5.9, "field along c": -5.31, "mean": 2.16}, "equal_relaxation_times": {"field along a": 2.37, "field along c": -7.34, "mean": -0.87}}}, "its_mean_for_equal_paths": {"sign": "All 5 methods with a value have it positive, though they share that assumption.", "range_across_methods_1e-10_m3_C": 0.25, "as_percent_of_their_mean_size": 11.0, "equal_times_give_the_opposite_sign_in": ["r²SCAN", "PBEsol", "LAK", "HSE06", "r²SCAN with spin–orbit coupling"]}, "by_band_in_r²SCAN_for_equal_paths": {"about": "The bands near the Fermi level, upwards in energy, but for those with next to no part. Two that a screw axis sticks together on a face of the zone count as one.", "bands": [{"percent_of_the_conductivity": 15.2, "part_of_the_mean_Hall_coefficient_1e-10_m3_C": 3.67}, {"percent_of_the_conductivity": 46.6, "part_of_the_mean_Hall_coefficient_1e-10_m3_C": 2.76}, {"percent_of_the_conductivity": 25.6, "part_of_the_mean_Hall_coefficient_1e-10_m3_C": -2.26}, {"percent_of_the_conductivity": 12.6, "part_of_the_mean_Hall_coefficient_1e-10_m3_C": -1.9}]}, "magnetoresistance": {"about": "The rise of the resistivity in a field, in % and to no finer than 0.001, for equal paths. It depends only on the field times the path. A mean is over fields and currents along x, y and z. These values have no lab check.", "transverse_mean": {"r²SCAN": {"100 T nm": 1.9, "1000 T nm": 50.0}, "PBEsol": {"100 T nm": 1.8, "1000 T nm": 50.0}, "LAK": {"100 T nm": 1.9, "1000 T nm": 50.0}, "HSE06": {"100 T nm": 1.8, "1000 T nm": 50.0}, "r²SCAN with spin–orbit coupling": {"100 T nm": 1.7, "1000 T nm": 49.0}}, "longitudinal_mean": {"r²SCAN": {"100 T nm": 0.56, "1000 T nm": 12.0}, "PBEsol": {"100 T nm": 0.55, "1000 T nm": 11.0}, "LAK": {"100 T nm": 0.54, "1000 T nm": 12.0}, "HSE06": {"100 T nm": 0.54, "1000 T nm": 11.0}, "r²SCAN with spin–orbit coupling": {"100 T nm": 0.49, "1000 T nm": 11.0}}, "in_r²SCAN_at_100_T_nm": {"field along x": {"current along x": 0.8, "current along y": 1.9, "current along z": 2.0}, "field along y": {"current along x": 1.9, "current along y": 0.72, "current along z": 2.1}, "field along z": {"current along x": 1.6, "current along y": 1.6, "current along z": 0.15}}}, "Fermi_surface": {"r²SCAN": {"rho_lambda_1e-16_ohm_m2": {"along a": 21.9, "along c": 14.3, "mean": 18.6}, "mean_speed_1e5_m_s": 7.74, "ballistic_conductance_1e15_S_m2": {"(0001)": 0.483, "(10-10)": 0.359, "(11-20)": 0.368, "(10-11)": 0.445}}, "PBEsol": {"rho_lambda_1e-16_ohm_m2": {"along a": 22.5, "along c": 14.4, "mean": 18.9}, "mean_speed_1e5_m_s": 7.23, "ballistic_conductance_1e15_S_m2": {"(0001)": 0.479, "(10-10)": 0.351, "(11-20)": 0.36, "(10-11)": 0.44}}, "LAK": {"rho_lambda_1e-16_ohm_m2": {"along a": 21.3, "along c": 14.4, "mean": 18.3}, "mean_speed_1e5_m_s": 7.88, "ballistic_conductance_1e15_S_m2": {"(0001)": 0.486, "(10-10)": 0.368, "(11-20)": 0.377, "(10-11)": 0.448}}, "HSE06": {"rho_lambda_1e-16_ohm_m2": {"along a": 22.9, "along c": 14.2, "mean": 19.0}, "mean_speed_1e5_m_s": 9.09, "ballistic_conductance_1e15_S_m2": {"(0001)": 0.48, "(10-10)": 0.347, "(11-20)": 0.354, "(10-11)": 0.441}}, "r²SCAN with spin–orbit coupling": {"rho_lambda_1e-16_ohm_m2": {"along a": 22.2, "along c": 14.4, "mean": 18.8}, "mean_speed_1e5_m_s": 7.62, "ballistic_conductance_1e15_S_m2": {"(0001)": 0.479, "(10-10)": 0.355, "(11-20)": 0.363, "(10-11)": 0.441}}}, "at_0_K": {"Hall_coefficient_1e-10_m3_C": {"r²SCAN": {"equal_mean_free_paths": {"field along a": 5.7, "field along c": -4.93, "mean": 2.16}, "equal_relaxation_times": {"field along a": 2.43, "field along c": -6.81, "mean": -0.648}}}, "largest_change_of_a_component_with_finer_meshes_and_sheets_in_r²SCAN": {"equal_mean_free_paths": {"1e-10_m3_C": 0.003, "percent_of_the_largest_component": 0.0}, "equal_relaxation_times": {"1e-10_m3_C": 0.003, "percent_of_the_largest_component": 0.0}}}, "copper_calculated_likewise": {"Hall_coefficient_at_295_K_1e-10_m3_C": {"with_the_phonons'_scattering": {"r²SCAN": -0.399, "PBEsol": -0.389, "RPBE": -0.477}, "equal_mean_free_paths": {"r²SCAN": -0.357, "PBEsol": -0.358, "LAK": -0.35, "HSE06": -0.375}, "equal_relaxation_times": {"r²SCAN": -0.452, "PBEsol": -0.453, "LAK": -0.444, "HSE06": -0.472}}, "transverse_magnetoresistance_at_100_T_nm_percent": {"r²SCAN": 0.027, "PBEsol": 0.027, "LAK": 0.027, "HSE06": 0.028}}, "structure_in_r²SCAN": {"conventional_cell": {"lengths_A": [6.4716, 6.4716, 3.501], "angles_deg": [90.0, 90.0, 120.0]}, "primitive_vectors_A": [[6.4716, 0.0, 0.0], [-3.2358, 5.6046, 0.0], [0.0, 0.0, 3.501]], "fractional_sites": [["Si", 0.3333, 0.6667, 0.0], ["Si", 0.6667, 0.3333, 0.0], ["Si", 0.0, 0.0, 0.5], ["Pd", 0.7353, 0.0, 0.0], ["Pd", 0.0, 0.7353, 0.0], ["Pd", 0.2647, 0.2647, 0.0], ["Pd", 0.3936, 0.0, 0.5], ["Pd", 0.0, 0.3936, 0.5], ["Pd", 0.6064, 0.6064, 0.5]]}, "notes_on_the_results": {"doubts": ["The mean Hall coefficient's sign depends on the scattering: r²SCAN's for equal paths is the opposite of that for equal times and the phonons' own scattering in r²SCAN, and so may be wrong.", "In r²SCAN its bands' parts of the mean Hall coefficient for equal paths nearly cancel, so unequal scattering could change even its sign."]}, "run_times": ["r²SCAN relaxation of the crystal, with a search for lower electronic states, in our DFT code (9 atoms): 99 s on 16 vCPUs (AMD EPYC).", "r²SCAN Fermi sheets at 295 K, with their orbits in a magnetic field, in our DFT code (9 atoms): 181 s on 16 vCPUs (Intel Xeon).", "r²SCAN Fermi sheets at 0 K, with their orbits in a magnetic field, in our DFT code, 2 runs (9 atoms): 18 to 45 s each on 16 vCPUs (AMD EPYC).", "PBEsol Fermi sheets at 295 K, with their orbits in a magnetic field, in our DFT code (9 atoms): 82 s on 16 vCPUs (AMD EPYC).", "LAK Fermi sheets at 295 K, with their orbits in a magnetic field, in our DFT code (9 atoms): 137 s on 16 vCPUs (Intel Xeon).", "HSE06 Fermi sheets at 295 K, with their orbits in a magnetic field, in our DFT code (9 atoms): 127 s on 16 vCPUs (AMD EPYC).", "r²SCAN with spin–orbit coupling Fermi sheets at 295 K, with their orbits in a magnetic field, in our DFT code, in which at least one calculation stopped for want of memory: 109 s on 16 vCPUs (AMD EPYC).", "r²SCAN with spin–orbit coupling Fermi sheets at 295 K, with their orbits in a magnetic field, in our DFT code (9 atoms): 50 s on 16 vCPUs (AMD EPYC).", "r²SCAN phonons and their Hall coefficient, in our DFT code (9 atoms): 2,182 s on 32 vCPUs (AMD EPYC).", "r²SCAN with spin–orbit coupling Fermi sheets at 295 K, for the sum over their triangles, in our DFT code (9 atoms): 52 s on 16 vCPUs (AMD EPYC)."]}